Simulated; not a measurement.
{"formula": "V3GaN", "space_group": "Cmcm", "property": "shifts of the vibrations at Γ with pressure", "method": {"name": "harmonic modes at Γ, from force constants by displacements in r²SCAN, in cells with 2% less and more volume, with the shape and atoms relaxed, in the same magnetic order", "program": "The DFT code, with our own scripts for the modes and their slopes", "known_error": "In our only test on a metal, Sb, the slope was nearly twice the measured one, while in 14 insulators without moments, half of 62 measured slopes, all under 10 cm⁻¹ per GPa, were met within 0.4."}, "notes": ["A Grüneisen parameter is −d ln ν/d ln V, and a slope is that times the frequency over the bulk modulus, both at zero pressure and 0 K.", "In our tests, two codes' Grüneisen parameters differed by up to 0.15 for lines above 170 cm⁻¹, and mostly by up to 0.4 for those from 90 to 150, and none under 90 was compared. For a line near 90 cm⁻¹ that pressure softens fast, they were −5.9 and −4.4.", "In our tests on 20 non-magnetic metals in r²SCAN, 1.5 times the k-points along each axis changed the highest line's Grüneisen parameter by 3% or less in 18, and by 10 and 14% in the other two.", "The k-points can move a metal's low modes far: in our tests a denser mesh raised one by half in one metal, and made a large imaginary one real in another."], "caution": "Some of these results are doubtful; see the notes after them.", "structure": {"cell": {"a": 2.972, "b": 10.167, "c": 7.836}, "sites": [["V", "4c", 0, 0.0326, 0.25], ["V", "8f", 0, 0.3737, 0.0464], ["Ga", "4c", 0, 0.741, 0.25], ["N", "4a", 0, 0, 0]], "relaxed_in": "r²SCAN", "starting_structure": "a calculated one from the Materials Project"}, "values": {"highest_mode_slope_cm-1_per_GPa": 5.1, "highest_mode_gruneisen_parameter": 1.22, "least_gruneisen_parameter_of_modes_from_50_cm-1": null, "modes": [{"frequency_cm-1": 139, "symmetry": "B1u", "allowed_in": "infrared", "gruneisen_parameter": 0.1, "slope_cm-1_per_GPa": 0.1, "kinetic_energy_and_motion": "V 80%"}, {"frequency_cm-1": 145, "symmetry": "B1g", "allowed_in": "Raman", "gruneisen_parameter": 0.8, "slope_cm-1_per_GPa": 0.8, "kinetic_energy_and_motion": "Ga 76%, V 24%"}, {"frequency_cm-1": 146, "symmetry": "Ag", "allowed_in": "Raman", "gruneisen_parameter": -1.2, "slope_cm-1_per_GPa": -1.1, "kinetic_energy_and_motion": "Ga 57%, V 43%"}, {"frequency_cm-1": 160, "symmetry": "B3g", "allowed_in": "Raman", "gruneisen_parameter": 2.1, "slope_cm-1_per_GPa": 2.2, "kinetic_energy_and_motion": "V 55%, Ga 45%"}, {"frequency_cm-1": 170, "symmetry": "B1u", "allowed_in": "infrared", "gruneisen_parameter": 1.69, "slope_cm-1_per_GPa": 1.9, "kinetic_energy_and_motion": "V 74%, N 17%"}, {"frequency_cm-1": 181, "symmetry": "Au", "allowed_in": "neither Raman nor infrared", "gruneisen_parameter": 0.84, "slope_cm-1_per_GPa": 1.0, "kinetic_energy_and_motion": "V 89%"}, {"frequency_cm-1": 205, "symmetry": "B2u", "allowed_in": "infrared", "gruneisen_parameter": 2.11, "slope_cm-1_per_GPa": 2.8, "kinetic_energy_and_motion": "V 91%"}, {"frequency_cm-1": 207, "symmetry": "Ag", "allowed_in": "Raman", "gruneisen_parameter": 1.74, "slope_cm-1_per_GPa": 2.4, "kinetic_energy_and_motion": "V 100%"}, {"frequency_cm-1": 207, "symmetry": "B3u", "allowed_in": "infrared", "gruneisen_parameter": 2.2, "slope_cm-1_per_GPa": 3.0, "kinetic_energy_and_motion": "Ga 69%, V 29%"}, {"frequency_cm-1": 212, "symmetry": "B3g", "allowed_in": "Raman", "gruneisen_parameter": 1.65, "slope_cm-1_per_GPa": 2.3, "kinetic_energy_and_motion": "V 82%, Ga 18%"}, {"frequency_cm-1": 221, "symmetry": "B2g", "allowed_in": "Raman", "gruneisen_parameter": 0.8, "slope_cm-1_per_GPa": 1.2, "kinetic_energy_and_motion": "V 100%"}, {"frequency_cm-1": 224, "symmetry": "B2u", "allowed_in": "infrared", "gruneisen_parameter": 0.69, "slope_cm-1_per_GPa": 1.0, "kinetic_energy_and_motion": "V 88%"}, {"frequency_cm-1": 232, "symmetry": "B1g", "allowed_in": "Raman", "gruneisen_parameter": 1.3, "slope_cm-1_per_GPa": 2.0, "kinetic_energy_and_motion": "V 94%"}, {"frequency_cm-1": 240, "symmetry": "B3u", "allowed_in": "infrared", "gruneisen_parameter": null, "slope_cm-1_per_GPa": null, "kinetic_energy_and_motion": "V 95%"}, {"frequency_cm-1": 247, "symmetry": "B1g", "allowed_in": "Raman", "gruneisen_parameter": 1.11, "slope_cm-1_per_GPa": 1.8, "kinetic_energy_and_motion": "V 82%, Ga 18%"}, {"frequency_cm-1": 259, "symmetry": "Ag", "allowed_in": "Raman", "gruneisen_parameter": 1.47, "slope_cm-1_per_GPa": 2.5, "kinetic_energy_and_motion": "V 75%, Ga 25%"}, {"frequency_cm-1": 265, "symmetry": "B3g", "allowed_in": "Raman", "gruneisen_parameter": 1.33, "slope_cm-1_per_GPa": 2.3, "kinetic_energy_and_motion": "V 73%, Ga 27%"}, {"frequency_cm-1": 267, "symmetry": "B2u", "allowed_in": "infrared", "gruneisen_parameter": 1.97, "slope_cm-1_per_GPa": 3.4, "kinetic_energy_and_motion": "Ga 55%, V 43%"}, {"frequency_cm-1": 295, "symmetry": "B1u", "allowed_in": "infrared", "gruneisen_parameter": 2.23, "slope_cm-1_per_GPa": 4.3, "kinetic_energy_and_motion": "Ga 53%, V 46%"}, {"frequency_cm-1": 318, "symmetry": "Ag", "allowed_in": "Raman", "gruneisen_parameter": 0.78, "slope_cm-1_per_GPa": 1.6, "kinetic_energy_and_motion": "V 83%, Ga 17%"}, {"frequency_cm-1": 346, "symmetry": "B3g", "allowed_in": "Raman", "gruneisen_parameter": 1.31, "slope_cm-1_per_GPa": 3.0, "kinetic_energy_and_motion": "V 90%"}, {"frequency_cm-1": 593, "symmetry": "B2u", "allowed_in": "infrared", "gruneisen_parameter": 1.31, "slope_cm-1_per_GPa": 5.1, "kinetic_energy_and_motion": "N 94%; stretches V–N"}, {"frequency_cm-1": 601, "symmetry": "B3u", "allowed_in": "infrared", "gruneisen_parameter": 0.67, "slope_cm-1_per_GPa": 2.6, "kinetic_energy_and_motion": "N 89%; stretches V–N"}, {"frequency_cm-1": 606, "symmetry": "Au", "allowed_in": "neither Raman nor infrared", "gruneisen_parameter": 0.74, "slope_cm-1_per_GPa": 2.9, "kinetic_energy_and_motion": "N 89%; stretches V–N"}, {"frequency_cm-1": 607, "symmetry": "B1u", "allowed_in": "infrared", "gruneisen_parameter": 0.94, "slope_cm-1_per_GPa": 3.7, "kinetic_energy_and_motion": "N 88%; stretches V–N"}, {"frequency_cm-1": 616, "symmetry": "B2u", "allowed_in": "infrared", "gruneisen_parameter": 0.82, "slope_cm-1_per_GPa": 3.3, "kinetic_energy_and_motion": "N 93%; stretches V–N"}, {"frequency_cm-1": 641, "symmetry": "B1u", "allowed_in": "infrared", "gruneisen_parameter": 1.22, "slope_cm-1_per_GPa": 5.1, "kinetic_energy_and_motion": "N 76%, V 24%; stretches V–N"}], "bulk_modulus_GPa": 153, "percent_change_of_axes_for_1_percent_of_volume": {"a": 0.27, "b": 0.5, "c": 0.23}}, "ground_state": {"method": "r²SCAN", "program": "dft", "energy_above_hull_meV_per_atom": 4, "magnetic_order": "antiferromagnetic", "kind_of_order_is_decided_in_this_method": false}, "notes_on_the_results": {"notes": ["The line at 240 cm⁻¹ moves too unevenly on the two sides to have a single slope. Squeezing and stretching give Grüneisen parameters of 1.60 and 0.23. Any other figure for such a line is the mean of the two sides', and counts as no value.", "If it's really a metal, free electrons largely hide the infrared lines.", "A separate calculation of its harmonic spectrum, by frozen waves, found no imaginary mode at its own wavevectors.", "The remaining notes are on the crystal's structure and ground state.", "The magnetic order is undecided, since the lowest states are too close to rank with confidence. DFT often gives a metal weak moments that the real one lacks, so this one's may not be real."]}, "run_times": {"this_property": ["r²SCAN relaxation in a fixed cell, 7 runs (10 atoms, 800 k-points, spin-polarised): from 40 s (2 steps) to 95 s (4 steps) on 16 vCPUs (AMD EPYC), summing to 7.9 min.", "r²SCAN finite-difference Γ-point phonons with their ground state, 3 runs (10 atoms, 800 k-points, spin-polarised): 31 to 35 min each on 16 vCPUs (AMD EPYC), summing to 97 min.", "Together these used 28 vCPU-hours."]}}